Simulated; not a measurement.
{"formula": "SrCaYBiO6", "space_group": "P-1", "property": "infrared spectrum", "method": {"name": "r²SCAN, from the harmonic vibrations at Γ and the Born charges", "program": "dft", "known_error": "In our tests of r²SCAN on 200 measured infrared and Raman lines of 41 crystals, half of the frequencies were within 1.6% and nine in ten within 7%, soft ones worst, but no intensity was compared with a measurement."}, "notes": ["By symmetry, the optical modes are 24Ag, seen in Raman spectra alone; and 33Au, seen in infrared spectra alone.", "Only a few kinds of bond are examined in naming a mode's motion, so it may also stretch others.", "The lines are at their harmonic, transverse frequencies. Stability away from Γ wasn't calculated. Intensities are areas, averaged over directions and for a mole of the formula as it's written. A relative one has the largest as 100, and is null where symmetry forbids the line. Only the main shares of the kinetic energy are given.", "The values leave out spin–orbit coupling.", "The remaining notes are on the crystal's structure and ground state.", "The gap in r²SCAN is typically 20 to 30% too narrow, by our tests."], "caution": "Some of these results are doubtful; see the notes after them.", "values": {"infrared_active_lines": 33, "strongest_line_cm-1": 554, "its_intensity_km_per_mol": 893, "total_intensity_km_per_mol": 7928, "highest_polar_longitudinal_frequency_cm-1": 665, "lines": [{"frequency_cm-1": 75, "symmetry": "Au", "relative_intensity": 25, "raman_active": false, "kinetic_energy": "Bi 39%, O 39%"}, {"frequency_cm-1": 84, "symmetry": "Au", "relative_intensity": 1, "raman_active": false, "kinetic_energy": "Bi 54%, O 22%"}, {"frequency_cm-1": 106, "symmetry": "Au", "relative_intensity": 10, "raman_active": false, "kinetic_energy": "Ca 29%, Y 28%, Sr 22%"}, {"frequency_cm-1": 112, "symmetry": "Au", "relative_intensity": 5, "raman_active": false, "kinetic_energy": "Sr 40%, Bi 20%, Y 18%"}, {"frequency_cm-1": 113, "symmetry": "Ag", "relative_intensity": null, "raman_active": true, "kinetic_energy": "O 64%, Ca 20%, Sr 16%"}, {"frequency_cm-1": 119, "symmetry": "Au", "relative_intensity": 0, "raman_active": false, "kinetic_energy": "Bi 58%, Y 21%"}, {"frequency_cm-1": 119, "symmetry": "Ag", "relative_intensity": null, "raman_active": true, "kinetic_energy": "Sr 50%, Ca 28%, O 22%"}, {"frequency_cm-1": 126, "symmetry": "Au", "relative_intensity": 25, "raman_active": false, "kinetic_energy": "Ca 34%, Bi 34%, Y 16%"}, {"frequency_cm-1": 129, "symmetry": "Ag", "relative_intensity": null, "raman_active": true, "kinetic_energy": "Sr 65%, Ca 21%"}, {"frequency_cm-1": 135, "symmetry": "Au", "relative_intensity": 3, "raman_active": false, "kinetic_energy": "Sr 60%, Bi 16%"}, {"frequency_cm-1": 139, "symmetry": "Ag", "relative_intensity": null, "raman_active": true, "kinetic_energy": "Sr 70%, O 22%"}, {"frequency_cm-1": 145, "symmetry": "Au", "relative_intensity": 26, "raman_active": false, "kinetic_energy": "Sr 37%, O 26%"}, {"frequency_cm-1": 150, "symmetry": "Ag", "relative_intensity": null, "raman_active": true, "kinetic_energy": "Ca 34%, Sr 33%, O 33%"}, {"frequency_cm-1": 173, "symmetry": "Au", "relative_intensity": 15, "raman_active": false, "kinetic_energy": "Ca 24%, Bi 22%, Y 21%"}, {"frequency_cm-1": 174, "symmetry": "Ag", "relative_intensity": null, "raman_active": true, "kinetic_energy": "O 60%, Sr 34%"}, {"frequency_cm-1": 181, "symmetry": "Au", "relative_intensity": 3, "raman_active": false, "kinetic_energy": "Y 45%, O 23%"}, {"frequency_cm-1": 188, "symmetry": "Au", "relative_intensity": 1, "raman_active": false, "kinetic_energy": "O 70%, Y 16%"}, {"frequency_cm-1": 188, "symmetry": "Ag", "relative_intensity": null, "raman_active": true, "kinetic_energy": "Ca 60%, O 30%"}, {"frequency_cm-1": 202, "symmetry": "Au", "relative_intensity": 33, "raman_active": false, "kinetic_energy": "Y 64%, Bi 15%"}, {"frequency_cm-1": 205, "symmetry": "Ag", "relative_intensity": null, "raman_active": true, "kinetic_energy": "O 57%, Ca 35%"}, {"frequency_cm-1": 207, "symmetry": "Au", "relative_intensity": 36, "raman_active": false, "kinetic_energy": "Y 61%, O 19%, Bi 17%"}, {"frequency_cm-1": 216, "symmetry": "Au", "relative_intensity": 17, "raman_active": false, "kinetic_energy": "O 43%, Y 35%"}, {"frequency_cm-1": 227, "symmetry": "Au", "relative_intensity": 8, "raman_active": false, "kinetic_energy": "Y 49%, O 26%, Bi 16%"}, {"frequency_cm-1": 235, "symmetry": "Ag", "relative_intensity": null, "raman_active": true, "kinetic_energy": "O 63%, Ca 33%"}, {"frequency_cm-1": 238, "symmetry": "Au", "relative_intensity": 9, "raman_active": false, "kinetic_energy": "O 44%, Y 25%, Bi 16%"}, {"frequency_cm-1": 244, "symmetry": "Au", "relative_intensity": 10, "raman_active": false, "kinetic_energy": "O 68%"}, {"frequency_cm-1": 246, "symmetry": "Ag", "relative_intensity": null, "raman_active": true, "kinetic_energy": "O 73%, Ca 27%"}, {"frequency_cm-1": 255, "symmetry": "Au", "relative_intensity": 2, "raman_active": false, "kinetic_energy": "O 50%, Ca 27%"}, {"frequency_cm-1": 263, "symmetry": "Au", "relative_intensity": 48, "raman_active": false, "kinetic_energy": "O 38%, Ca 30%, Y 18%"}, {"frequency_cm-1": 279, "symmetry": "Au", "relative_intensity": 78, "raman_active": false, "kinetic_energy": "O 55%, Bi 19%"}, {"frequency_cm-1": 280, "symmetry": "Ag", "relative_intensity": null, "raman_active": true, "kinetic_energy": "O 95%"}, {"frequency_cm-1": 285, "symmetry": "Ag", "relative_intensity": null, "raman_active": true, "kinetic_energy": "O 82%, Ca 17%"}, {"frequency_cm-1": 305, "symmetry": "Au", "relative_intensity": 19, "raman_active": false, "kinetic_energy": "O 84%"}, {"frequency_cm-1": 314, "symmetry": "Au", "relative_intensity": 36, "raman_active": false, "kinetic_energy": "O 65%, Y 17%"}, {"frequency_cm-1": 325, "symmetry": "Au", "relative_intensity": 79, "raman_active": false, "kinetic_energy": "O 82%"}, {"frequency_cm-1": 328, "symmetry": "Ag", "relative_intensity": null, "raman_active": true, "kinetic_energy": "O 96%"}, {"frequency_cm-1": 336, "symmetry": "Ag", "relative_intensity": null, "raman_active": true, "kinetic_energy": "O 95%"}, {"frequency_cm-1": 341, "symmetry": "Au", "relative_intensity": 86, "raman_active": false, "kinetic_energy": "O 84%"}, {"frequency_cm-1": 361, "symmetry": "Au", "relative_intensity": 7, "raman_active": false, "kinetic_energy": "O 82%"}, {"frequency_cm-1": 375, "symmetry": "Au", "relative_intensity": 0, "raman_active": false, "kinetic_energy": "O 90%"}, {"frequency_cm-1": 380, "symmetry": "Ag", "relative_intensity": null, "raman_active": true, "kinetic_energy": "O 99%"}, {"frequency_cm-1": 386, "symmetry": "Ag", "relative_intensity": null, "raman_active": true, "kinetic_energy": "O 100%"}, {"frequency_cm-1": 387, "symmetry": "Ag", "relative_intensity": null, "raman_active": true, "kinetic_energy": "O 100%"}, {"frequency_cm-1": 420, "symmetry": "Ag", "relative_intensity": null, "raman_active": true, "kinetic_energy": "O 100%"}, {"frequency_cm-1": 430, "symmetry": "Au", "relative_intensity": 7, "raman_active": false, "kinetic_energy": "O 85%"}, {"frequency_cm-1": 495, "symmetry": "Ag", "relative_intensity": null, "raman_active": true, "kinetic_energy": "O 100%", "motion": "stretches Bi–O and Y–O"}, {"frequency_cm-1": 506, "symmetry": "Au", "relative_intensity": 19, "raman_active": false, "kinetic_energy": "O 95%", "motion": "stretches Bi–O"}, {"frequency_cm-1": 509, "symmetry": "Ag", "relative_intensity": null, "raman_active": true, "kinetic_energy": "O 100%", "motion": "stretches Bi–O and Y–O"}, {"frequency_cm-1": 511, "symmetry": "Au", "relative_intensity": 27, "raman_active": false, "kinetic_energy": "O 97%", "motion": "stretches Bi–O and Y–O"}, {"frequency_cm-1": 514, "symmetry": "Ag", "relative_intensity": null, "raman_active": true, "kinetic_energy": "O 100%", "motion": "stretches Bi–O and Y–O"}, {"frequency_cm-1": 522, "symmetry": "Au", "relative_intensity": 84, "raman_active": false, "kinetic_energy": "O 96%", "motion": "stretches Bi–O and Y–O"}, {"frequency_cm-1": 525, "symmetry": "Au", "relative_intensity": 65, "raman_active": false, "kinetic_energy": "O 96%", "motion": "stretches Bi–O and Y–O"}, {"frequency_cm-1": 549, "symmetry": "Au", "relative_intensity": 3, "raman_active": false, "kinetic_energy": "O 95%", "motion": "stretches Bi–O and Y–O"}, {"frequency_cm-1": 554, "symmetry": "Au", "relative_intensity": 100, "raman_active": false, "kinetic_energy": "O 96%", "motion": "stretches Bi–O and Y–O"}, {"frequency_cm-1": 627, "symmetry": "Ag", "relative_intensity": null, "raman_active": true, "kinetic_energy": "O 98%", "motion": "stretches Bi–O and Y–O"}, {"frequency_cm-1": 656, "symmetry": "Ag", "relative_intensity": null, "raman_active": true, "kinetic_energy": "O 100%", "motion": "stretches Bi–O and Y–O"}, {"frequency_cm-1": 659, "symmetry": "Ag", "relative_intensity": null, "raman_active": true, "kinetic_energy": "O 100%", "motion": "stretches Bi–O and Y–O"}]}, "structure": {"cell": {"a": 5.788, "b": 5.964, "c": 8.309, "alpha": 90.01, "beta": 89.86, "gamma": 89.89}, "sites": [["Sr", "2i", 0.0106, 0.5501, 0.2491], ["Ca", "2i", 0.4864, 0.0485, 0.2502], ["Y", "1a", 0, 0, 0], ["Y", "1h", 0.5, 0.5, 0.5], ["Bi", "1b", 0, 0, 0.5], ["Bi", "1e", 0.5, 0.5, 0], ["O", "2i", 0.1164, 0.0294, 0.7406], ["O", "2i", 0.1903, 0.2895, 0.4474], ["O", "2i", 0.2052, 0.3071, 0.045], ["O", "2i", 0.294, 0.8091, 0.4384], ["O", "2i", 0.3154, 0.7948, 0.063], ["O", "2i", 0.4062, 0.5585, 0.7589]], "relaxed_in": "r²SCAN", "starting_structure": "a calculated one from the Materials Project"}, "ground_state": {"method": "r²SCAN", "program": "dft", "energy_above_hull_meV_per_atom": 3, "magnetic_order": "none"}, "notes_on_the_results": {"notes": ["The second strongest line, at 341 cm⁻¹, is 86% as strong as the strongest, so a small error could make them change places.", "The Born charges, as means over directions and each element's atoms, are 2.43 for Sr, 2.43 for Ca, 4.28 for Y, 4.74 for Bi and −2.31 for O. A line's dipole needn't follow from the mean Born charges, since their principal values run from −3.34 to −1.69 for O.", "The remaining notes are on the crystal's structure and ground state.", "Learned potentials relaxed some other structures of this formula and put them higher, and DFT didn't calculate them, so one may still be lower."]}, "run_times": {"this_property": ["r²SCAN DFPT Γ-point phonons, permittivity and Born charges with their ground state (20 atoms, 60 k-points, further k-points of its own for the field's response): 93 s on 16 vCPUs (Intel Xeon)."]}}